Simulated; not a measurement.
{"formula": "Ba3InB9O18", "space_group": "P6_3/m", "property": "band gap", "method": {"name": "HSE06, without phonons or spin–orbit coupling, but for the values that name the coupling", "program": "dft"}, "notes": ["HSE06's band edges were sought on its k-mesh, at points where the ground state's bands lie at or near their edges, and where its own levels pointed to a narrower gap. So a place that symmetry doesn't fix is usually taken from those bands, and is only rough.", "Coordinates of k are in the reciprocal axes of the conventional cell."], "values": {"band_gap_eV": 6.79, "gap_type": "indirect", "valence_top_at": "H", "conduction_bottom_at": "Γ", "least_direct_gap_eV": 7.16, "least_direct_gap_at": "near k = (0.06, 0, 0)", "band_gap_with_spin_orbit_eV": 6.78}, "structure": {"cell": {"a": 7.169, "c": 16.518}, "sites": [["Ba", "2a", 0, 0, 0.25], ["Ba", "4f", "1/3", "2/3", 0.1276], ["In", "2b", 0, 0, 0], ["B", "6h", 0.4945, 0.1153, 0.25], ["B", "12i", 0.1672, 0.446, 0.5788], ["O", "6h", 0.0839, 0.4155, 0.25], ["O", "6h", 0.4567, 0.2899, 0.25], ["O", "12i", 0.0067, 0.2438, 0.5796], ["O", "12i", 0.1208, 0.6147, 0.5783]], "relaxed_in": "r²SCAN", "starting_structure": "a calculated one from the Materials Project"}, "ground_state": {"method": "r²SCAN", "program": "dft", "energy_above_hull_meV_per_atom": 4, "band_gap_eV": 5.66, "magnetic_order": "none"}, "notes_on_the_results": {"notes": ["The gap with spin–orbit coupling is HSE06's, less the 0.01 eV that the coupling takes from the gap in r²SCAN on this structure."], "on_the_method": {"known_error": "In our tests on 19 crystals other than halides to which it gave over 6 eV, HSE06 missed the measured gap, mostly an edge of absorption, by 0.65 eV on average, and was usually too narrow."}}, "run_times": {"this_property": ["HSE06 single point with band energies (62 atoms, 18 k-points, bands at 3 k-points): 45 s on 32 vCPUs (AMD EPYC).", "r²SCAN+SOC single point with band energies (62 atoms, 32 k-points, with a search for the band edges over many further k-points): 70 s on 16 vCPUs (AMD EPYC).", "Together these used 43 vCPU-minutes.", "Of these, the runs added for a study of the band edges with spin–orbit coupling (methods run: r²SCAN+SOC) used 19 vCPU-minutes.", "A calculation may also rest on runs that weren't added for it."]}}